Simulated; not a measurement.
{"series": "Metals through graphene with a four-atom hole (one C and its three neighbours) whose 6 rim atoms each carry one H", "what_changes": "the metal", "about": "These values are gathered from the members' own records, and the series may have further members that aren't given here. A pair of members is compared in the methods that have both. The methods disagree on it if two put it in opposite orders, each by more than any stated margin, and it's otherwise too close to tell if one is within that margin. Signs are counted likewise. A percentage is null where the mean size is within the margin. Agreement between methods doesn't show that they're right.", "quantities": [{"quantity": "the barrier for one neutral atom to pass through, from where it lands on the upper face (0 where it falls into the opening; a low one can hide a deep trap, as it leaves out the energy to get away), in eV", "methods_and_checks": ["Plane-wave PAW DFT in our DFT code, on a neutral, free-standing sheet. r²SCAN+rVV10 (in TaS₂ and NbS₂, rev-vdW-DF2) relaxed the minima and paths, which the learned potential PET-MAD-S 1.6 proposed, and the other functionals are single points at its structures. The barriers are unchecked, as we found no measured one for a metal's passage through a known opening. Against related measurements, mostly on supported sheets or bulk crystals, r²SCAN+rVV10 missed two of our marks. Taking a top under the free atom's energy plus 0.3 eV as passable, it gave 4 of 5 reported outcomes (3 of them inferred with DFT's help), but not the only one that was blocked, Au at bilayer silica. For K on graphene it gave a binding 46% (0.46 eV) stronger, and a height just over 7% lower, than those on graphite, against marks of 25% and 7%. It met our marks on 6 bond lengths in graphene's holes (1.2% off on average; 4 are EXAFS fits of N-doped carbon powders) and on adatoms' sites and magnetism (5 of 6 right, but not Co's site). The search can miss a lower path or minimum. A second one, with other random starts and twice the effort, moved 5 of 58 random cases' barriers by over 0.1 eV: one down by 0.4 eV (53%), and four up by 8 to 14%. Another learned potential led DFT to a barrier over 0.1 eV lower in 2 of 27 (by 4 to 5%), and to such a deeper minimum in 1 of 28 (by 7% of its binding). Cells about twice as large moved 10 barriers by 0.05 eV on average (1.5% of their mean, but 45% of the smallest), and their binding energies by up to 7%, though the cases that depend most on the k-mesh weren't among them. In 4 cases VASP, on the same structures, differed by up to 0.02 eV in the barrier (at most 8%) and up to 0.13 eV in the binding energy (29% of that one)."], "members": [{"member": "Li", "r²SCAN+rVV10": 0.64, "HSE06+rVV10": 0.73, "rev-vdW-DF2": 0.59, "RPBE": 0.57}, {"member": "Na", "r²SCAN+rVV10": 0.64, "HSE06+rVV10": 0.73, "rev-vdW-DF2": 0.63, "RPBE": 0.66}, {"member": "Mg", "note": "In r²SCAN+rVV10 the cell's moment is 2 μB at the upper landing and 0 at the top, so the barrier assumes that the spin changes freely on the way.", "r²SCAN+rVV10": 1.01, "HSE06+rVV10": 1.08, "rev-vdW-DF2": 0.91, "RPBE": 0.85}, {"member": "Al", "r²SCAN+rVV10": 1.22, "HSE06+rVV10": 1.3, "rev-vdW-DF2": 1.34, "RPBE": 1.28}, {"member": "K", "r²SCAN+rVV10": 1.45, "HSE06+rVV10": 1.53, "rev-vdW-DF2": 1.37, "RPBE": 1.45}, {"member": "Ca", "note": "In r²SCAN+rVV10 the opening holds the atom 1.3 eV more tightly than the perfect sheet does, so getting away costs more than passing.", "r²SCAN+rVV10": 0.5, "HSE06+rVV10": 0.49, "rev-vdW-DF2": 0.5, "RPBE": 0.58}, {"member": "Sc", "note": "In r²SCAN+rVV10 the opening holds the atom 1.7 eV more tightly than the perfect sheet does, so getting away costs more than passing.", "r²SCAN+rVV10": 0.19, "HSE06+rVV10": 0.21, "rev-vdW-DF2": 0.2, "RPBE": 0.29}, {"member": "Ti", "note": "From above the atom can stop at a height of 1.2 Å, but a way that never rises more than 0.1 eV above that leads on to a minimum that is 0.10 eV lower, in r²SCAN+rVV10 on the coarser k-mesh. So that minimum is taken as the landing. In r²SCAN+rVV10 the opening holds the atom 1.2 eV more tightly than the perfect sheet does, so getting away costs more than passing.", "r²SCAN+rVV10": 0.19, "HSE06+rVV10": 0.21, "rev-vdW-DF2": 0.19, "RPBE": 0.3}, {"member": "V", "note": "In r²SCAN+rVV10 the opening holds the atom 1.3 eV more tightly than the perfect sheet does, so getting away costs more than passing. The finer k-mesh moved r²SCAN+rVV10's barrier from 0.50 to 0.43 eV, so it probably depends on the cell's size too.", "r²SCAN+rVV10": 0.43, "HSE06+rVV10": 0.37, "rev-vdW-DF2": 0.46, "RPBE": 0.54}, {"member": "Cr", "note": "In r²SCAN+rVV10 the opening holds the atom 0.9 eV more tightly than the perfect sheet does, so getting away costs more than passing. Another proposed path gave no reliable top, and could be lower. The finer k-mesh moved r²SCAN+rVV10's barrier from 0.37 to 0.32 eV, so it probably depends on the cell's size too.", "r²SCAN+rVV10": 0.32, "HSE06+rVV10": 0.35, "rev-vdW-DF2": 0.33, "RPBE": 0.33}, {"member": "Mn", "r²SCAN+rVV10": 0.81, "HSE06+rVV10": 0.87, "rev-vdW-DF2": 0.54, "RPBE": 0.59}, {"member": "Fe", "note": "In r²SCAN+rVV10 the opening holds the atom 1.2 eV more tightly than the perfect sheet does, so getting away costs more than passing.", "r²SCAN+rVV10": 0.68, "HSE06+rVV10": 0.88, "rev-vdW-DF2": 0.61, "RPBE": 0.65}, {"member": "Co", "note": "In r²SCAN+rVV10 the opening holds the atom 1.2 eV more tightly than the perfect sheet does, so getting away costs more than passing.", "r²SCAN+rVV10": 0.83, "HSE06+rVV10": 0.99, "rev-vdW-DF2": 0.72, "RPBE": 0.83}, {"member": "Ni", "note": "In r²SCAN+rVV10 the opening holds the atom 1.1 eV more tightly than the perfect sheet does, so getting away costs more than passing.", "r²SCAN+rVV10": 0.57, "HSE06+rVV10": 0.6, "rev-vdW-DF2": 0.54, "RPBE": 0.57}, {"member": "Cu", "r²SCAN+rVV10": 0.99, "HSE06+rVV10": 1.0, "rev-vdW-DF2": 0.99, "RPBE": 0.97}, {"member": "Zn", "r²SCAN+rVV10": 1.48, "HSE06+rVV10": 1.61, "rev-vdW-DF2": 1.56, "RPBE": 1.66}, {"member": "Ga", "r²SCAN+rVV10": 1.56, "HSE06+rVV10": 1.65, "rev-vdW-DF2": 1.58, "RPBE": 1.54}, {"member": "Sr", "note": "In r²SCAN+rVV10 the opening holds the atom 1.3 eV more tightly than the perfect sheet does, so getting away costs more than passing.", "r²SCAN+rVV10": 0.91, "HSE06+rVV10": 0.89, "rev-vdW-DF2": 0.9, "RPBE": 0.98}, {"member": "Y", "note": "In r²SCAN+rVV10 the opening holds the atom 1.9 eV more tightly than the perfect sheet does, so getting away costs more than passing.", "r²SCAN+rVV10": 0.45, "HSE06+rVV10": 0.41, "rev-vdW-DF2": 0.47, "RPBE": 0.58}, {"member": "Zr", "note": "In r²SCAN+rVV10 the cell's moment is 2 μB at the upper landing and 0 at the top, so the barrier assumes that the spin changes freely on the way. In r²SCAN+rVV10 the opening holds the atom 1.8 eV more tightly than the perfect sheet does, so getting away costs more than passing.", "r²SCAN+rVV10": 0.16, "HSE06+rVV10": 0.14, "rev-vdW-DF2": 0.06, "RPBE": 0.3}, {"member": "Nb", "note": "In r²SCAN+rVV10 the opening holds the atom 1.7 eV more tightly than the perfect sheet does, so getting away costs more than passing.", "r²SCAN+rVV10": 0.24, "HSE06+rVV10": 0.31, "rev-vdW-DF2": 0.34, "RPBE": 0.44}, {"member": "Mo", "note": "In r²SCAN+rVV10 the opening holds the atom 1.3 eV more tightly than the perfect sheet does, so getting away costs more than passing. The finer k-mesh moved r²SCAN+rVV10's barrier from 0.36 to 0.31 eV, so it probably depends on the cell's size too.", "r²SCAN+rVV10": 0.31, "HSE06+rVV10": 0.35, "rev-vdW-DF2": 0.31, "RPBE": 0.32}, {"member": "Rh", "note": "In r²SCAN+rVV10 the opening holds the atom 1.5 eV more tightly than the perfect sheet does, so getting away costs more than passing.", "r²SCAN+rVV10": 0.4, "HSE06+rVV10": 0.4, "rev-vdW-DF2": 0.41, "RPBE": 0.41}, {"member": "Pd", "note": "In r²SCAN+rVV10 the opening holds the atom 0.8 eV more tightly than the perfect sheet does, so getting away costs more than passing.", "r²SCAN+rVV10": 0.48, "HSE06+rVV10": 0.54, "rev-vdW-DF2": 0.48, "RPBE": 0.46}, {"member": "Ag", "r²SCAN+rVV10": 0.94, "HSE06+rVV10": 1.12, "rev-vdW-DF2": 0.98, "RPBE": 1.0}, {"member": "Cd", "note": "In r²SCAN+rVV10 the cell's moment is 2 μB at the upper landing and 0 at the top, so the barrier assumes that the spin changes freely on the way.", "r²SCAN+rVV10": 2.49, "HSE06+rVV10": 2.61, "rev-vdW-DF2": 2.52, "RPBE": 2.73}, {"member": "In", "r²SCAN+rVV10": 2.38, "HSE06+rVV10": 2.48, "rev-vdW-DF2": 2.27, "RPBE": 2.25}, {"member": "Sn", "r²SCAN+rVV10": 1.52, "HSE06+rVV10": 1.53, "rev-vdW-DF2": 1.42, "RPBE": 1.35}, {"member": "Sb", "r²SCAN+rVV10": 1.09, "HSE06+rVV10": 1.09, "rev-vdW-DF2": 0.98, "RPBE": 0.89}, {"member": "Cs", "r²SCAN+rVV10": 3.24, "HSE06+rVV10": 3.24, "rev-vdW-DF2": 2.99, "RPBE": 3.07}, {"member": "Hf", "note": "In r²SCAN+rVV10 the cell's moment is 2 μB at the upper landing and 0 at the top, so the barrier assumes that the spin changes freely on the way. In r²SCAN+rVV10 the opening holds the atom 1.8 eV more tightly than the perfect sheet does, so getting away costs more than passing.", "r²SCAN+rVV10": 0.18, "HSE06+rVV10": 0.15, "rev-vdW-DF2": 0.13, "RPBE": 0.37}, {"member": "W", "note": "A trap lies on the path, out of which the atom has to climb about 2.3 eV in r²SCAN+rVV10, more than the barrier from above. In r²SCAN+rVV10 the opening holds the atom 1.8 eV more tightly than the perfect sheet does, so getting away costs more than passing.", "r²SCAN+rVV10": 0.68, "HSE06+rVV10": 0.71, "rev-vdW-DF2": 0.71, "RPBE": 0.67}, {"member": "Re", "note": "A trap lies on the path, out of which the atom has to climb about 2.2 eV in r²SCAN+rVV10, more than the barrier from above. In r²SCAN+rVV10 the cell's moment is 3 μB at the upper landing and 1 at the top, so the barrier assumes that the spin changes freely on the way. In r²SCAN+rVV10 the opening holds the atom 1.7 eV more tightly than the perfect sheet does, so getting away costs more than passing.", "r²SCAN+rVV10": 0.44, "HSE06+rVV10": 0.73, "rev-vdW-DF2": 0.36, "RPBE": 0.57}, {"member": "Ir", "note": "A trap lies on the path, out of which the atom has to climb about 2.5 eV in r²SCAN+rVV10, more than the barrier from above. In r²SCAN+rVV10 the opening holds the atom 1.9 eV more tightly than the perfect sheet does, so getting away costs more than passing.", "r²SCAN+rVV10": 1.36, "HSE06+rVV10": 1.49, "rev-vdW-DF2": 1.27, "RPBE": 1.37}, {"member": "Pt", "note": "In r²SCAN+rVV10 the opening holds the atom 1.6 eV more tightly than the perfect sheet does, so getting away costs more than passing.", "r²SCAN+rVV10": 0.92, "HSE06+rVV10": 0.98, "rev-vdW-DF2": 0.84, "RPBE": 0.8}, {"member": "Au", "note": "The highest hop stays outside the sheet, on one face, so the crossing itself is easier than the barrier.", "r²SCAN+rVV10": 1.25, "HSE06+rVV10": 1.39, "rev-vdW-DF2": 1.28, "RPBE": 1.45}, {"member": "Pb", "r²SCAN+rVV10": 1.68, "HSE06+rVV10": 1.74, "rev-vdW-DF2": 1.57, "RPBE": 1.52}, {"member": "Bi", "r²SCAN+rVV10": 1.32, "HSE06+rVV10": 1.32, "rev-vdW-DF2": 1.19, "RPBE": 1.12}], "agreement": {"margin": 0.1, "all methods": {"on_each_member's_sign": {"agree": 37, "disagree": 0, "too_close_to_tell": 1}, "on_each_pair's_order": {"agree": 565, "disagree": 9, "too_close_to_tell": 129}}, "HSE06+rVV10 against r²SCAN+rVV10": {"on_each_member's_sign": {"agree": 38, "disagree": 0}, "on_each_pair's_order": {"agree": 616, "disagree": 1, "too_close_to_tell": 86}, "mean_difference": 0.0597, "mean_absolute_difference_as_percent_of_the_mean_size": 7.3, "mean_absolute_difference_in_changes_between_members_as_percent_of_their_mean_size": 11.0}, "rev-vdW-DF2 against r²SCAN+rVV10": {"on_each_member's_sign": {"agree": 37, "disagree": 0, "too_close_to_tell": 1}, "on_each_pair's_order": {"agree": 609, "disagree": 1, "too_close_to_tell": 93}, "mean_difference": -0.0371, "mean_absolute_difference_as_percent_of_the_mean_size": 6.9, "mean_absolute_difference_in_changes_between_members_as_percent_of_their_mean_size": 12.3}, "RPBE against r²SCAN+rVV10": {"on_each_member's_sign": {"agree": 38, "disagree": 0}, "on_each_pair's_order": {"agree": 580, "disagree": 2, "too_close_to_tell": 121}, "mean_difference": 0.00947, "mean_absolute_difference_as_percent_of_the_mean_size": 10.5, "mean_absolute_difference_in_changes_between_members_as_percent_of_their_mean_size": 19.6}}}, {"quantity": "the atom's binding energy in the deepest minimum that was found at the opening with the sheet's atoms in their places, from the free atom (positive where it binds), in eV", "methods_and_checks": ["Plane-wave PAW DFT in our DFT code, on a neutral, free-standing sheet. r²SCAN+rVV10 (in TaS₂ and NbS₂, rev-vdW-DF2) relaxed the minima and paths, which the learned potential PET-MAD-S 1.6 proposed, and the other functionals are single points at its structures. The barriers are unchecked, as we found no measured one for a metal's passage through a known opening. Against related measurements, mostly on supported sheets or bulk crystals, r²SCAN+rVV10 missed two of our marks. Taking a top under the free atom's energy plus 0.3 eV as passable, it gave 4 of 5 reported outcomes (3 of them inferred with DFT's help), but not the only one that was blocked, Au at bilayer silica. For K on graphene it gave a binding 46% (0.46 eV) stronger, and a height just over 7% lower, than those on graphite, against marks of 25% and 7%. It met our marks on 6 bond lengths in graphene's holes (1.2% off on average; 4 are EXAFS fits of N-doped carbon powders) and on adatoms' sites and magnetism (5 of 6 right, but not Co's site). The search can miss a lower path or minimum. A second one, with other random starts and twice the effort, moved 5 of 58 random cases' barriers by over 0.1 eV: one down by 0.4 eV (53%), and four up by 8 to 14%. Another learned potential led DFT to a barrier over 0.1 eV lower in 2 of 27 (by 4 to 5%), and to such a deeper minimum in 1 of 28 (by 7% of its binding). Cells about twice as large moved 10 barriers by 0.05 eV on average (1.5% of their mean, but 45% of the smallest), and their binding energies by up to 7%, though the cases that depend most on the k-mesh weren't among them. In 4 cases VASP, on the same structures, differed by up to 0.02 eV in the barrier (at most 8%) and up to 0.13 eV in the binding energy (29% of that one)."], "members": [{"member": "Li", "r²SCAN+rVV10": 1.95, "HSE06+rVV10": 1.98, "rev-vdW-DF2": 1.99, "RPBE": 1.73}, {"member": "Na", "r²SCAN+rVV10": 1.41, "HSE06+rVV10": 1.35, "rev-vdW-DF2": 1.32, "RPBE": 1.05}, {"member": "Mg", "r²SCAN+rVV10": 0.48, "HSE06+rVV10": 0.39, "rev-vdW-DF2": 0.25, "RPBE": -0.12}, {"member": "Al", "r²SCAN+rVV10": 1.95, "HSE06+rVV10": 2.08, "rev-vdW-DF2": 2.05, "RPBE": 1.55}, {"member": "K", "r²SCAN+rVV10": 1.92, "HSE06+rVV10": 1.84, "rev-vdW-DF2": 1.83, "RPBE": 1.46}, {"member": "Ca", "r²SCAN+rVV10": 2.52, "HSE06+rVV10": 2.19, "rev-vdW-DF2": 2.25, "RPBE": 1.71}, {"member": "Sc", "r²SCAN+rVV10": 3.21, "HSE06+rVV10": 2.91, "rev-vdW-DF2": 3.17, "RPBE": 2.49}, {"member": "Ti", "r²SCAN+rVV10": 2.69, "HSE06+rVV10": 2.62, "rev-vdW-DF2": 3.06, "RPBE": 2.4}, {"member": "V", "note": "The finer k-mesh moved r²SCAN+rVV10's barrier from 0.50 to 0.43 eV, so it probably depends on the cell's size too.", "r²SCAN+rVV10": 2.34, "HSE06+rVV10": 2.17, "rev-vdW-DF2": 2.73, "RPBE": 2.15}, {"member": "Cr", "note": "Another proposed path gave no reliable top, and could be lower. The finer k-mesh moved r²SCAN+rVV10's barrier from 0.37 to 0.32 eV, so it probably depends on the cell's size too.", "r²SCAN+rVV10": 1.35, "HSE06+rVV10": 1.25, "rev-vdW-DF2": 1.57, "RPBE": 0.99}, {"member": "Mn", "r²SCAN+rVV10": 1.23, "HSE06+rVV10": 0.96, "rev-vdW-DF2": 1.05, "RPBE": 0.59}, {"member": "Fe", "r²SCAN+rVV10": 1.82, "HSE06+rVV10": 1.37, "rev-vdW-DF2": 2.01, "RPBE": 1.38}, {"member": "Co", "r²SCAN+rVV10": 2.04, "HSE06+rVV10": 1.56, "rev-vdW-DF2": 2.41, "RPBE": 1.7}, {"member": "Ni", "r²SCAN+rVV10": 2.29, "HSE06+rVV10": 1.73, "rev-vdW-DF2": 2.68, "RPBE": 1.93}, {"member": "Cu", "r²SCAN+rVV10": 1.67, "HSE06+rVV10": 1.33, "rev-vdW-DF2": 1.47, "RPBE": 0.89}, {"member": "Zn", "r²SCAN+rVV10": 0.18, "HSE06+rVV10": 0.19, "rev-vdW-DF2": 0.16, "RPBE": -0.11}, {"member": "Ga", "r²SCAN+rVV10": 1.81, "HSE06+rVV10": 1.88, "rev-vdW-DF2": 1.89, "RPBE": 1.32}, {"member": "Sr", "r²SCAN+rVV10": 2.55, "HSE06+rVV10": 2.31, "rev-vdW-DF2": 2.22, "RPBE": 1.65}, {"member": "Y", "r²SCAN+rVV10": 3.67, "HSE06+rVV10": 3.57, "rev-vdW-DF2": 3.59, "RPBE": 2.83}, {"member": "Zr", "r²SCAN+rVV10": 3.63, "HSE06+rVV10": 3.81, "rev-vdW-DF2": 4.13, "RPBE": 3.18}, {"member": "Nb", "note": "In r²SCAN+rVV10 a minimum with an atom of the sheet out of its place lies 0.4 eV deeper.", "r²SCAN+rVV10": 2.99, "HSE06+rVV10": 3.08, "rev-vdW-DF2": 3.41, "RPBE": 2.55}, {"member": "Mo", "note": "In r²SCAN+rVV10 a minimum with an atom of the sheet out of its place lies 0.23 eV deeper. The finer k-mesh moved r²SCAN+rVV10's barrier from 0.36 to 0.31 eV, so it probably depends on the cell's size too.", "r²SCAN+rVV10": 1.55, "HSE06+rVV10": 1.66, "rev-vdW-DF2": 2.0, "RPBE": 1.17}, {"member": "Ru", "note": "In r²SCAN+rVV10 a minimum with an atom of the sheet out of its place lies 0.08 eV deeper.", "r²SCAN+rVV10": 2.76, "HSE06+rVV10": 2.56, "rev-vdW-DF2": 3.54, "RPBE": 2.59}, {"member": "Rh", "note": "In r²SCAN+rVV10 a minimum with an atom of the sheet out of its place lies 0.15 eV deeper.", "r²SCAN+rVV10": 2.88, "HSE06+rVV10": 2.57, "rev-vdW-DF2": 3.39, "RPBE": 2.35}, {"member": "Pd", "r²SCAN+rVV10": 2.31, "HSE06+rVV10": 1.84, "rev-vdW-DF2": 2.19, "RPBE": 1.32}, {"member": "Ag", "r²SCAN+rVV10": 0.81, "HSE06+rVV10": 0.69, "rev-vdW-DF2": 0.69, "RPBE": 0.0}, {"member": "Cd", "r²SCAN+rVV10": 0.22, "HSE06+rVV10": 0.21, "rev-vdW-DF2": 0.17, "RPBE": -0.13}, {"member": "In", "r²SCAN+rVV10": 1.67, "HSE06+rVV10": 1.73, "rev-vdW-DF2": 1.73, "RPBE": 1.1}, {"member": "Sn", "r²SCAN+rVV10": 1.53, "HSE06+rVV10": 1.7, "rev-vdW-DF2": 1.73, "RPBE": 0.95}, {"member": "Sb", "r²SCAN+rVV10": 0.76, "HSE06+rVV10": 0.94, "rev-vdW-DF2": 1.11, "RPBE": 0.47}, {"member": "Cs", "r²SCAN+rVV10": 2.23, "HSE06+rVV10": 2.18, "rev-vdW-DF2": 2.13, "RPBE": 1.65}, {"member": "Hf", "note": "In r²SCAN+rVV10 a minimum with an atom of the sheet out of its place lies 0.37 eV deeper.", "r²SCAN+rVV10": 3.48, "HSE06+rVV10": 3.38, "rev-vdW-DF2": 3.47, "RPBE": 2.57}, {"member": "W", "note": "In r²SCAN+rVV10 a minimum with an atom of the sheet out of its place lies 1.65 eV deeper.", "r²SCAN+rVV10": 2.38, "HSE06+rVV10": 2.47, "rev-vdW-DF2": 2.83, "RPBE": 1.91}, {"member": "Re", "note": "In r²SCAN+rVV10 a minimum with an atom of the sheet out of its place lies 1.71 eV deeper.", "r²SCAN+rVV10": 1.88, "HSE06+rVV10": 1.74, "rev-vdW-DF2": 2.12, "RPBE": 1.28}, {"member": "Ir", "note": "In r²SCAN+rVV10 a minimum with an atom of the sheet out of its place lies 1.16 eV deeper.", "r²SCAN+rVV10": 3.05, "HSE06+rVV10": 2.98, "rev-vdW-DF2": 3.51, "RPBE": 2.51}, {"member": "Pt", "r²SCAN+rVV10": 3.4, "HSE06+rVV10": 3.2, "rev-vdW-DF2": 3.5, "RPBE": 2.5}, {"member": "Au", "r²SCAN+rVV10": 1.33, "HSE06+rVV10": 1.13, "rev-vdW-DF2": 1.37, "RPBE": 0.81}, {"member": "Pb", "r²SCAN+rVV10": 1.28, "HSE06+rVV10": 1.47, "rev-vdW-DF2": 1.53, "RPBE": 0.74}, {"member": "Bi", "r²SCAN+rVV10": 0.36, "HSE06+rVV10": 0.48, "rev-vdW-DF2": 0.62, "RPBE": 0.09}], "agreement": {"margin": 0.1, "all methods": {"on_each_member's_sign": {"agree": 34, "disagree": 3, "too_close_to_tell": 2}, "on_each_pair's_order": {"agree": 600, "disagree": 51, "too_close_to_tell": 90}}, "HSE06+rVV10 against r²SCAN+rVV10": {"on_each_member's_sign": {"agree": 39, "disagree": 0}, "on_each_pair's_order": {"agree": 651, "disagree": 21, "too_close_to_tell": 69}, "mean_difference": -0.105, "mean_absolute_difference_as_percent_of_the_mean_size": 8.9, "mean_absolute_difference_in_changes_between_members_as_percent_of_their_mean_size": 21.2}, "rev-vdW-DF2 against r²SCAN+rVV10": {"on_each_member's_sign": {"agree": 39, "disagree": 0}, "on_each_pair's_order": {"agree": 646, "disagree": 23, "too_close_to_tell": 72}, "mean_difference": 0.136, "mean_absolute_difference_as_percent_of_the_mean_size": 11.8, "mean_absolute_difference_in_changes_between_members_as_percent_of_their_mean_size": 27.9}, "RPBE against r²SCAN+rVV10": {"on_each_member's_sign": {"agree": 34, "disagree": 3, "too_close_to_tell": 2}, "on_each_pair's_order": {"agree": 652, "disagree": 14, "too_close_to_tell": 75}, "mean_difference": -0.523, "mean_absolute_difference_as_percent_of_the_mean_size": 26.3, "mean_absolute_difference_in_changes_between_members_as_percent_of_their_mean_size": 23.1}}}]}